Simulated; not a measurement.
{"formula": "HfTaFe", "space_group": "I4mm", "property": "orbital make-up of the electronic states", "method": {"name": "r²SCAN, with Löwdin's projections of the states", "program": "our DFT code", "known_error": "In our tests on 61 crystals, our DFT code and VASP agreed within 0.05 eV on a centre and 1 point on a share nine times in ten, but another choice of orbitals often changes a share by 10 to 60% of itself, and typically moves a centre by 0.1 eV, or by 0.3 for an early metal's d and 0.7 for a metal's p."}, "notes": ["Our DFT code projects the states on free atoms' orbitals, made orthogonal by Löwdin's method, and our own script averages over energy, so counts and shares are approximate.", "A shell's centre is the mean energy of the middle 80% of its filled states, over all its element's atoms, and its marks are the means around their 10% and 90% points. Its count includes its share of the bonds, so a formally empty shell has one too.", "Energies are from the Fermi level, and states are counted down to −12 eV, or −17 for Hf 5d and Ta 5d. A shell may have gaps between its marks, so its centre is a mean and needn't be a level. Weight in a distant band can pull a mark far out, and the centre too.", "Densities of states are of both spins, and are converged to about 5%, except beside narrow peaks and in dips. Those at the Fermi level are averaged over about 0.1 eV, so beside a steep edge they take in its tail.", "The rest of the states lies in shells that aren't named, such as most elements' outer s, or in no orbital, as between the atoms. Most metals' empty p shells aren't projected on, so their neighbours' counts and shares take in part of that weight.", "These states are calculated without spin–orbit coupling, which would split Hf 5d and Ta 5d.", "The remaining notes are on the crystal's structure and ground state.", "r²SCAN puts the magnetic metals Cr, Fe and Co too low in energy beside many of their compounds, so one that has been made can seem unstable, most of all where that element is among its competing phases.", "r²SCAN can give a metal moments that are too large, or that the real one lacks, and can choose the wrong order."], "values": {"filled_shells": {"Hf 5d": {"electrons_per_atom": 3.2, "centre_eV": -2.0, "lower_mark_eV": -4.1, "upper_mark_eV": -0.5}, "Ta 5d": {"electrons_per_atom": 4.0, "centre_eV": -2.12, "lower_mark_eV": -4.0, "upper_mark_eV": -0.5}, "Fe 3d": {"electrons_per_atom": 6.9, "centre_eV": -1.86, "lower_mark_eV": -3.4, "upper_mark_eV": -0.6}}, "states_at_the_fermi_level_per_eV_per_atom": 0.75, "mean_states_per_eV_per_atom_in_ranges_from_the_fermi_level": {"−1.5 to 0 eV": 1.34, "−0.3 to 0 eV": 0.76, "0 to 0.3 eV": 0.64, "0 to 1.5 eV": 0.64}, "shares_at_the_fermi_level_percent": {"Ta 5d": 29, "Hf 5d": 27, "Fe 3d": 24, "the rest": 20}, "states_at_the_fermi_level_per_eV_per_atom_of_its_element": {"Hf 5d": 0.61, "Ta 5d": 0.64, "Fe 3d": 0.55}}, "structure": {"cell": {"a": 3.137, "c": 10.151}, "sites": [["Hf", "2a", 0, 0, 0], ["Ta", "2a", 0, 0, 0.304], ["Fe", "2a", 0, 0, 0.6647]], "relaxed_in": "r²SCAN", "starting_structure": "a calculated one from the Alexandria database"}, "ground_state": {"method": "r²SCAN", "program": "our DFT code", "energy_above_hull_meV_per_atom": 96, "magnetic_order": "ferromagnetic"}, "notes_on_the_results": {"notes": ["Within 1.5 eV of the Fermi level the density of states, per eV and atom and averaged over about 0.1 eV, is highest (1.73) at the lower end of that range. Within 1.5 eV of the Fermi level it is lowest (0.41) at +0.55 eV."]}, "run_times": {"this_property": ["Our DFT code, r²SCAN single point with density of states (3 atoms, 12×12×12 k-mesh, 22×22×22 k-mesh for the density of states, spin-polarised): 37 s on 16 vCPUs (AMD EPYC)."]}}